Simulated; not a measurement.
{"formula": "CdSe", "space_group": "P6_3mc", "property": "pair of antisites", "of": {"defect": "Cd and Se on each other's sites", "ends_as": "another defect, in which an exchanged atom lies far from the site that it was given", "charge": 0}, "method": {"name": "r²SCAN+rVV10 supercell, relaxed in a fixed cell", "program": "dft", "known_error": "It wasn't checked against measurement; in seven tests a larger cell changed it by up to 0.34 eV, and may change it by more where the two atoms aren't neighbours or leave their sites."}, "notes": ["Two nearby atoms of unlike elements, from among Cd and Se, were exchanged in a supercell of 72 atoms that repeats every 13.0 Å, and all atoms were relaxed in the fixed cell.", "Only the neutral defect was calculated, though in a crystal with a gap a charged one may cost less."], "caution": "The crystal's structure or ground state is in some doubt; see the notes after the results.", "values": {"energy_to_exchange_two_nearby_atoms_eV": 5.09}, "structure": {"cell": {"a": 4.317, "c": 7.041}, "sites": [["Cd", "2b", "1/3", "2/3", 0], ["Se", "2b", "1/3", "2/3", 0.3759]], "relaxed_in": "r²SCAN+rVV10", "starting_structure": "a measured one from the Crystallography Open Database"}, "ground_state": {"method": "r²SCAN+rVV10", "program": "dft", "energy_above_hull_meV_per_atom": 0, "magnetic_order": "none"}, "notes_on_the_results": {"notes": ["The cheapest pair that stays exchanged is Cd–Se (4.39 Å), whose exchange takes 5.09 eV.", "The exchanged Se ends 2.1 Å from the site that it was given, so the energy is that of what the swap turns into, and not of a plain pair of antisites. The distances that shorten by 0.4 Å or more, to under 3.6 Å, are 1 Cd–Se from 4.39 to 2.65 Å, 1 Cd–Se from 4.31 to 2.99 Å, 1 Cd–Se from 4.32 to 3.53 Å and 1 Se–Se from 4.32 to 3.52 Å. Besides, 2 Se and 3 Cd move by 0.7 to 2.1 Å.", "The crystal's gap in r²SCAN+rVV10 is 1.09 eV, and the swap leaves 2.0 electrons in it, about 0.3 eV above the valence band. Further filled levels lie up to about 0.1 eV above the valence band.", "A learned potential (PET-OMat) gave DFT its first guess. It also pushed the atoms around this pair to look for other minima, and the lowest that it reached in that way led DFT to the form that counts. Cd–Se (2.64 Å) doesn't count, since on relaxing one of the two atoms goes back to its own site.", "The remaining notes are on the crystal's structure and ground state.", "At its size, the gap in r²SCAN+rVV10 is typically 20 to 40% too narrow, by our tests, and can be under half the real one."]}, "run_times": {"this_property": ["The learned potential PET-OMat, relaxations of a supercell with an antisite pair, 2 runs (72 atoms, 1 defect position): 37 to 68 s each on 16 vCPUs.", "r²SCAN+rVV10 relaxation in a fixed cell, 3 runs (72 atoms, 2×2×2 k-mesh): from 12 min (7 steps) to 23 min (15 steps) on 16 vCPUs, summing to 58 min.", "r²SCAN+rVV10 single point, 5 runs (72 atoms): from 7.8 min to 14 min (both of those: 2×2×2 k-mesh, spin-polarised) on 16 vCPUs (Intel Xeon), summing to 57 min.", "r²SCAN+rVV10 single point, 2 runs (4 atoms): 9 s (144 k-points) and 11 s (324 k-points) on 4 vCPUs (Intel Xeon).", "Together these used 31 vCPU-hours.", "Its runs, timed or not, include those on the perfect crystal."]}}